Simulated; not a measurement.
{"formula": "K2Li2ThSe4", "space_group": "C2/m", "property": "orbital make-up of the electronic states", "method": {"name": "r²SCAN+rVV10, with Löwdin's projections of the states", "program": "our DFT code", "known_error": "In our tests on 61 crystals, our DFT code and VASP agreed within 0.05 eV on a centre and 1 point on a share nine times in ten, but another choice of orbitals often changes a share by 10 to 60% of itself, and typically moves a centre by 0.1 eV, or by 0.3 for an early metal's d and 0.7 for a metal's p."}, "notes": ["Our DFT code projects the states on free atoms' orbitals, made orthogonal by Löwdin's method, and our own script averages over energy, so counts and shares are approximate.", "A shell's centre is the mean energy of the middle 80% of its filled states, over all its element's atoms, and its marks are the means around their 10% and 90% points. Its count includes its share of the bonds, so a formally empty shell has one too.", "Energies are from the valence-band top, and states are counted down to −12 eV, or −17 for K 3p, Th 6d and Se 4p. A shell may have gaps between its marks, so its centre is a mean and needn't be a level. Weight in a distant band can pull a mark far out, and the centre too.", "The shares of the highest filled and the lowest empty state are means over any states that are degenerate with them. Those within 0.3 eV can differ, since a flatter band nearby can outweigh that state.", "In reality the 5f states of Th are much changed by spin–orbit coupling and by correlation, which are left out, so their figures are only a rough guide.", "The rest of the states lies in shells that aren't named, such as most elements' outer s, or in no orbital, as between the atoms. Most metals' empty p shells aren't projected on, so their neighbours' counts and shares take in part of that weight.", "The d shell of Th is wide enough to take in part of the neighbours' states, so its weight in the filled states can be too high.", "The f shell of Th is empty in the free atom, so its count is mixed in from other states, and its weight in the filled states depends much on the projection.", "r²SCAN puts the empty f levels of Th too low, so their share of the lowest empty states can be too high.", "These states are calculated without spin–orbit coupling, which would split Se 4p, Th 5f and Th 6d.", "The remaining notes are on the crystal's structure and ground state.", "The gap in r²SCAN+rVV10 is typically 20 to 30% too narrow, by our tests."], "structure": {"cell": {"a": 15.486, "b": 4.279, "c": 7.764, "beta": 110.66}, "sites": [["K", "4i", 0.1387, 0, 0.5633], ["Li", "4i", 0.316, 0, 0.01], ["Th", "2a", 0, 0, 0], ["Se", "4i", 0.1994, 0, 0.1786], ["Se", "4i", 0.4822, 0, 0.2421]], "relaxed_in": "r²SCAN+rVV10", "starting_structure": "a calculated one from the Alexandria database"}, "values": {"filled_shells": {"K 3p": {"electrons_per_atom": 6.0, "centre_eV": -13.06, "lower_mark_eV": -13.1, "upper_mark_eV": -13.0}, "Th 6d": {"electrons_per_atom": 2.3, "centre_eV": null, "lower_mark_eV": null, "upper_mark_eV": -0.9}, "Th 5f": {"electrons_per_atom": 0.6, "centre_eV": -0.71, "lower_mark_eV": -3.4, "upper_mark_eV": -0.2}, "Se 4p": {"electrons_per_atom": 4.9, "centre_eV": -1.16, "lower_mark_eV": -2.3, "upper_mark_eV": -0.3}}, "shares_within_0.3_eV_of_the_valence_band_top_percent": {"Se 4p": 90, "Th 5f": 6, "Th 6d": 1, "the rest": 3}, "shares_within_0.3_eV_of_the_conduction_band_bottom_percent": {"Th 6d": 70, "Se 4p": 10, "Th 5f": 8, "the rest": 12}, "shares_of_the_highest_filled_state_percent": {"Se 4p": 97, "Th 5f": 1, "the rest": 2}, "shares_of_the_lowest_empty_state_percent": {"Th 6d": 77, "Se 4p": 9, "the rest": 14}}, "ground_state": {"method": "r²SCAN+rVV10", "program": "our DFT code", "energy_above_hull_meV_per_atom": 12, "magnetic_order": "none"}, "notes_on_the_results": {"notes": ["Part of Th 6d lies far down, among the s bands, which pull its lower mark down to −11.0 eV, and can pull its centre too, which comes out at −2.71 eV, so neither is given as a value.", "The highest energy at which K 3p holds most of the states is −12.93 eV, and the next band begins 1.10 eV above that."]}, "run_times": {"this_property": ["Our DFT code, r²SCAN+rVV10 single point with density of states (9 atoms, 144 k-points, 1,568-point k-mesh for the density of states): 26 s on 16 vCPUs (AMD EPYC)."]}}